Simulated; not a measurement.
{"formula": "Mn2Pd2Pt", "space_group": "Immm", "property": "magnetic ground state among collinear orders", "method": {"name": "r²SCAN", "program": "dft", "known_error": "On metals of V to Ni other than oxides and halides in our tests, it told rightly whether a magnet has a net moment or is an antiferromagnet in 82 of 96, made strong magnets' net moments 14% too large on average, and gave moments to 13 of 22 that have no magnetic order. Its competing phases and elements may have used any of our builds. Put on one zero, their energies agreed within 0.13 meV per atom in nine of ten, but about one magnetic run in fifty ended in another state."}, "notes": ["The moments are spins alone, and a site's is that within a sphere whose radius is about 0.4 of its atom's shortest bond.", "The values with spin–orbit coupling rest on a further run, with no atom moved and the spins started along c. All the others leave it out.", "Plain r²SCAN's moments in the antiferromagnetic metals that we tested were about right where the measured ones are large, but 1 to 2 μB too high where those are about 2 μB or less. Plain r²SCAN also gives moments, small or large, to many metals that have no magnetic order.", "r²SCAN's large moments on Mn made several metals' volumes over 5% too large in our tests."], "caution": "Some of these results are doubtful; see the notes after them.", "values": {"magnetic_order": "antiferromagnetic", "kind_of_order_is_decided_in_this_method": true, "net_moment_μB_per_formula_unit": 0.0, "site_moments_μB": {"Mn": [4.08, -4.08]}, "with_spin_orbit": {"sizes_of_spin_moments_μB": {"Mn": 4.07}}, "without_it_on_the_same_k_points": {"sizes_of_spin_moments_μB": {"Mn": 4.07}}, "list_of_orders": [{"order": "the ground state's order (spins opposed in all of the Mn–Mn pairs at 2.83 Å, all at 2.90 Å and none at 3.66 Å)", "energy_meV_per_magnetic_atom": -150}, {"order": "spins opposed in none of the Mn–Mn pairs at 2.83 Å, all at 2.90 Å and none at 3.66 Å", "energy_meV_per_magnetic_atom": -48}, {"order": "spins opposed in none of the Mn–Mn pairs at 2.83 Å, none at 2.90 Å and all at 3.66 Å", "energy_meV_per_magnetic_atom": -45}, {"order": "spins opposed in all of the Mn–Mn pairs at 2.83 Å, none at 2.90 Å and all at 3.66 Å", "energy_meV_per_magnetic_atom": -35}, {"order": "parallel spins", "energy_meV_per_magnetic_atom": 0}]}, "structure": {"cell": {"a": 2.834, "b": 3.664, "c": 14.277}, "sites": [["Mn", "4i", 0, 0, 0.3983], ["Pd", "4i", 0, 0, 0.1959], ["Pt", "2a", 0, 0, 0]], "relaxed_in": "r²SCAN", "starting_structure": "a calculated one from the Alexandria database"}, "ground_state": {"method": "r²SCAN", "program": "dft", "energy_above_hull_meV_per_atom": 35}, "notes_on_the_results": {"notes": ["By their coarse meshes of k-points, the list's energies can be several meV off.", "Spins are opposed in all of the Mn–Mn pairs at 2.83 Å and in all at 2.90 Å.", "This is the lowest state found from 17 collinear starts. The list's distances and energies, per Mn, are from rougher runs with fewer k-points, on one structure close to the final one. With the two compared states relaxed and with the full k-points, this state lies 123 meV per Mn below parallel spins. The list leaves out further states, from +17.0 up.", "In its magnetic order, a distortion shifts atoms by up to 0.02 Å, which is averaged out in the structure that is given."]}}